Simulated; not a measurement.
{"title": "Selective deposition: a molecule's loss from a full layer of MeSO₃H [methanesulfonic acid] on amorphous Si₃N₄ with 4.3 NH₂ and 4.3 NH per nm², by H₂O [water]", "notation": "A star marks what is bound to the surface. Where an atom or a bond is called the face's, it may be the layer's.", "scope": "Only a few sorts of loss were searched, and “the by-product” is whatever leaves the layer. No other isomer of what leaves was searched.", "series": [{"series": "Selective deposition: a molecule's loss from a layer of MeSO₃H [methanesulfonic acid] on each surface, by H₂O [water]", "what_changes": "the surface"}, {"series": "Selective deposition: a molecule's loss from a layer of each inhibitor on amorphous Si₃N₄ with 4.3 NH₂ and 4.3 NH per nm², by H₂O [water]", "what_changes": "the inhibitor"}, {"series": "Selective deposition: a molecule's loss from a layer of MeSO₃H [methanesulfonic acid] on amorphous Si₃N₄ with 4.3 NH₂ and 4.3 NH per nm², by each co-reactant", "what_changes": "the co-reactant"}], "method": {"slab": "The slab was cut from a glass that learned NEP potentials quenched from the melt, and that r²SCAN+rVV10 relaxed to zero stress. Its lower part is held, and the cut bonds there are capped with H. The learned PET-MAD-S 1.6 annealed both the glass and the slab's top, and r²SCAN+rVV10 then chose among several forms. It carries a layer of CH₃SO₃ from MeSO₃H, held by O–Si bonds, in place of some of the face's NH₂ (MeSO₃H + NH₂* → CH₃SO₃* + NH₃), with 4 in the cell, or 3.4 per nm². Learned potentials proposed that packing, and it's full by our own criterion. For each sort of loss up to three molecules were tried, from the half that the potential finds better held (or the nearest pairs, for a disulfide), and the easiest is given. A weaker one may go sooner, and the last ones later. For this record DFT relaxed all but the 39 held atoms of the slab's 125 (Si₃₁C₄H₃₂N₄₂S₄O₁₂), in a periodic cell of 10.73 by 10.87 Å at 87° (1.16 nm²) that is 27.5 Å high.", "dft": "Plane-wave PAW DFT, with a cutoff of 540 eV (around which the plane waves fade out), the Γ point alone, Gaussian smearing of 0.01 eV and a dipole correction. Each gas is one molecule in a box, at the same cutoff. Structures were converged on r²SCAN+rVV10's own forces, to 0.03 eV/Å unless a doubt says otherwise, by our optimiser, in which a learned potential only chooses the next point. Each energy is then a single point with a search for lower electronic states, magnetic ones included. The values in HSE06-D3(BJ), optB88-vdW, rev-vdW-DF2 and ωB97M-V are such single points on r²SCAN+rVV10's structures, and not those methods' own minima or saddles.", "search_for_poses": "The bound state is the lowest unreacted one that the searches for reactions met, so only places near the reacting sites were tried.", "search_for_reactions": "The sorts of reaction were chosen by rule, from the molecule's groups and the face's sites. Each was searched with the potential PET-MAD (PET-MAD-S 1.6, learned from r²SCAN without spin), with D3(BJ) added, from many docked starts at a few sites of each kind, by climbing from half-made bonds and by driving them. DFT followed the likeliest paths of the likeliest sorts, going by their tops and by how firmly their products are held. A product is its own path's, and a lower one may lie at another site. A saddle has a negative curvature in DFT, and was followed down on both sides. No barrier was searched for between the gas, the bound state and a path's own start. A lower path, or another reaction altogether, may exist.", "warnings": "The optimiser's points go through the program's interface for dynamics, which can warn of a trajectory's energy whenever the search jumps to an unrelated structure. A real change of electronic state at a given structure shows against its single point, and is then listed as a doubt.", "states": "All of these are r²SCAN+rVV10's, unless a key names another method. An atom's number is its place in the cell, and a bonded neighbour is any atom within about 1.3 times the sum of the covalent radii, which at a saddle can be a mere contact. Energies count from the surface before the step, with any arriving gas far away. An imaginary wavenumber is from DFT's curvature along a direction that the optimiser's model gave, so its size is a lower limit. A slab's gap and edges are those of the whole thin slab at its k-points, surface states and underside included, so they aren't the material's own. Where a molecule has no bound empty level, its LUMO is a state of its box. The dipole is the whole cell's, and is positive where its positive end is on top. Lists of vibrations hold the other atoms still, and so can give a smaller imaginary one. Positions are those of the molecule and the atoms that hold it, with the vacuum along +z."}, "known_errors": ["This method's transition states missed our check against measurements: r²SCAN+rVV10 put 18 of 19, mostly of small molecules on silicon and metals, lower against the gas than experiments do, and was off by 0.38 eV on average (76% of their mean size, or 3.7 decades in a rate at 250 °C), and rev-vdW-DF2 by 0.30 eV (59%). A second check judged r²SCAN+rVV10's mean errors by pass marks that we fixed beforehand. Its measurements are mostly of small molecules, and its desorptions mostly of weakly bound ones, near 200 K. The 55 free-energy barriers to desorption from metals were 22% off, mostly too high, which passes, but is no better than guessing one value for all (rev-vdW-DF2 was 30% off, mostly too low, and misses). Without Au and Ag r²SCAN+rVV10's error is 32%, which would miss. The 31 on bare oxides and graphite were 18% off, which passes (rev-vdW-DF2 was 29% off, and misses). The 20 prefactors of desorption were 1.5 decades off, mostly too high, which only just passes, but is no better than guessing one value for all. The 16 free-energy barriers to a first reaction on metals were 26% off, mostly too low, which misses (rev-vdW-DF2 was 26% off, mostly too low, and misses). The 14 free-energy barriers to a layer's decomposition on metals were 51% off, mostly too high, which misses, and is no better than guessing one value for all (rev-vdW-DF2 was 50% off, and misses). The worst was four times too high, in a perfect layer that left its fragments no free site, and 3 more layers gave no value. The 10 chances that a precursor reacts at a collision were 4.2 decades off, too high in 8, which misses, and is no better than guessing one value for all (rev-vdW-DF2 was 4.0 decades off, too high in 8, and misses). About half of those references are our estimates from the dose that saturates a face, whereas the calculation is for its best site. The 12 chances that H₂ or CH₄ reacts at a collision with a metal were 1.6 decades off, too high in 12, which passes (rev-vdW-DF2 was 1.0 decades off, too high in 10, and passes). The 43 full layers' densities were 27% off, which misses. On metals the outcome was right for 42 of 43 molecules that react on heating, and 18 of 27 that leave whole, which misses. Another 5 of its slowest cases hadn't ended. No rate was checked for a precursor of Mo, Ru or Hf, on a native oxide, or for any precursor on a layer.", "Outside the rates, energies are electronic ones, extrapolated to no smearing, with no zero-point, thermal or entropy terms and no spin–orbit coupling. They hold for this slab and coverage, and the slab's size wasn't varied for this case.", "The layer is one small, perfect patch, and its neighbours' rearranging adds noise to every energy. A molecule beside a gap, a step or an earlier loss may go much sooner. One that has made further bonds to the face or to its neighbours, which this layer leaves out, may go much later.", "These are calculated steps on ideal slabs, and no forecast of whether or where a film grows, even where the methods agree. A rule that we built on such steps called 22 of 50 published cases of selective deposition rightly (44%), where always saying “no selectivity” gets 25.", "The Si₃N₄ slab isn't in its lowest form. The values here count from the slab as it was prepared, unless they say otherwise."], "doubts": ["This is one patch of 1.2 nm² of one glass, whose sites differ from each other and from other patches'. Its top has tetrahedra that share an edge, which may be unusually reactive.", "Some of these results are doubtful; see the notes after them."], "reactions": [{"sort": "the group's replacement by the co-reactant", "equation": "CH₃O₃S* + H₂O → MeSO₃H + OH*", "reacting_bonds": {"where_the_path's_search_began": "at a Si atom bonded to three N and one O, for the first molecule that was tried", "bonds_to_form": ["H127–O113", "O126–Si64"], "bonds_to_break": ["O126–H127", "O112–Si64"]}, "outcome": "One saddle was found on the path.", "values": [{"quantity": "barrier, from the bound molecule to the highest saddle"}, {"quantity": "energy of the highest saddle, from the reactants apart", "eV": {"r²SCAN+rVV10": 0.51, "HSE06-D3(BJ)": 0.54, "optB88-vdW": 0.6, "rev-vdW-DF2": 0.57, "ωB97M-V": 0.62}, "agreement": "The slab's 5 methods with dispersion agree on the sign, and span 0.11 eV, or 22% of r²SCAN+rVV10's value."}, {"quantity": "reaction energy with all the products on the surface, from the reactants apart", "eV": {"r²SCAN+rVV10": -0.19, "HSE06-D3(BJ)": -0.17, "optB88-vdW": -0.11, "rev-vdW-DF2": -0.09, "ωB97M-V": -0.09}, "agreement": "The slab's 5 methods with dispersion agree on the sign, and span 0.10 eV, or 53% of r²SCAN+rVV10's value."}, {"quantity": "reaction energy with the by-product in the gas, from the reactants apart", "eV": {"r²SCAN+rVV10": 0.79, "HSE06-D3(BJ)": 0.9, "optB88-vdW": 0.95, "rev-vdW-DF2": 0.76, "ωB97M-V": 0.96}, "agreement": "The slab's 5 methods with dispersion agree on the sign, and span 0.20 eV, or 25% of r²SCAN+rVV10's value."}, {"quantity": "desorption energy of the by-product, which includes the surface's relaxation afterwards, with no barrier searched for"}], "states": [{"state": "the path's start", "is": "a minimum", "energy_eV": -0.27, "lengths_Å": {"H127–O113": 3.03, "O126–Si64": 4.06, "O126–H127": 0.97, "O112–Si64": 1.67}}, {"state": "the saddle", "is": "a saddle", "energy_eV": 0.51, "lengths_Å": {"H127–O113": 1.23, "O126–Si64": 1.77, "O126–H127": 1.18, "O112–Si64": 2.09}, "angles_deg": {"O126–H127–O113": 162, "H127–O126–Si64": 118, "O112–Si64–O126": 76}, "imaginary_wavenumber_per_cm": 397, "bonded_neighbours_Å": {"Si64": "N65 1.68, N55 1.74, N43 1.75, O126 1.77, O112 2.09", "O112": "S111 1.49, Si64 2.09", "O113": "H127 1.23, S111 1.50", "O126": "H128 0.97, H127 1.18, Si64 1.77", "H127": "O126 1.18, O113 1.23"}, "bader_charges_e": {"Si64": 3.26, "O112": -1.46, "O113": -1.36, "O126": -1.38, "H127": 0.66}, "gap_eV": {"r²SCAN+rVV10": 3.84, "HSE06-D3(BJ)": 4.75}, "dipole_e_Å": 0.0}, {"state": "the path's end", "is": "a minimum", "energy_eV": -0.19, "lengths_Å": {"H127–O113": 1.0, "O126–Si64": 1.66, "O126–H127": 1.63, "O112–Si64": 4.14}, "bonded_neighbours_Å": {"Si64": "O126 1.66, N65 1.67, N55 1.69, N43 1.70", "O112": "S111 1.44", "O113": "H127 1.00, S111 1.58", "O126": "H128 0.96, Si64 1.66", "H127": "O113 1.00"}, "bader_charges_e": {"Si64": 3.26, "O112": -1.39, "O113": -1.31, "O126": -1.43, "H127": 0.65}, "gap_eV": {"r²SCAN+rVV10": 3.92, "HSE06-D3(BJ)": 4.84}, "dipole_e_Å": -0.25}, {"state": "the surface after the step", "is": "a minimum", "lengths_Å": {"O126–Si64": 1.63}, "bonded_neighbours_Å": {"Si64": "O126 1.63, N65 1.68, N55 1.72, N43 1.72", "O126": "H128 0.96, Si64 1.63"}, "bader_charges_e": {"Si64": 3.26, "O126": -1.47}, "gap_eV": {"r²SCAN+rVV10": 3.9, "HSE06-D3(BJ)": 4.82}, "band_edges_from_the_vacuum_eV": {"r²SCAN+rVV10": {"highest_filled": -5.42, "lowest_empty": -1.51}, "HSE06-D3(BJ)": {"highest_filled": -6.07, "lowest_empty": -1.25}}, "dipole_e_Å": -0.12}, {"state": "the leaving gas", "is": "a molecule of CH₄SO₃", "lengths_Å": {"H127–O113": 0.97}, "bonded_neighbours_Å": {"O112": "S111 1.43", "O113": "H127 0.97, S111 1.61", "H127": "O113 0.97"}, "bader_charges_e": {"O112": -1.38, "O113": -1.24, "H127": 0.62}, "homo_lumo_gap_eV": {"r²SCAN+rVV10": 7.47, "HSE06-D3(BJ)": 8.05}}], "vibrations_at_its_top": {"method": "r²SCAN+rVV10, harmonic, with imaginary wavenumbers written as negative", "moving_atoms": "CH5O4SSi", "zero_point_energy_less_the_reactants_eV": 0.02, "wavenumbers_per_cm": [3736, 3158, 3154, 3045, 1739, 1435, 1428, 1359, 1334, 1243, 1148, 1057, 1015, 983, 970, 784, 760, 719, 651, 556, 533, 532, 513, 455, 401, 350, 328, 283, 259, 176, 168, 150, 83, 79, 68, -382]}, "positions_Å": {"the saddle": "N43 6.87 7.68 11.23; N55 9.01 8.78 12.12; Si64 7.90 7.53 12.64; N65 8.73 6.07 12.54; C110 4.63 7.63 15.36; S111 5.80 6.39 14.94; O112 6.23 6.64 13.54; O113 6.98 6.63 15.83; O114 5.20 5.10 15.12; H115 5.09 8.61 15.24; H116 4.32 7.45 16.39; H117 3.77 7.52 14.69; O126 7.92 8.18 14.28; H127 7.59 7.47 15.17; H128 8.64 8.80 14.45", "the surface after the step": "N43 6.93 7.65 11.14; N55 8.97 8.81 12.30; Si64 7.90 7.50 12.56; N65 8.69 6.03 12.48; O126 7.06 7.48 13.95; H128 6.34 8.10 14.11"}}], "rates": {"about": "Rates are by transition-state theory, from each named method's energies on r²SCAN+rVV10's structures, with a value for each temperature. The spread is the range of the methods' logarithms. rev-vdW-DF2 and optB88-vdW are close kin, so their agreement shows little. Gases are ideal, with their translation, rigid rotation, symmetry number and spin. Calculated vibrations are r²SCAN+rVV10's harmonic ones, of the whole molecule and of the surface's light atoms that it engages. A small imaginary one counts as real, and any under 50 cm⁻¹ is raised to that. Every site is taken to cover 0.2 nm², to match the calculated one, to ignore its neighbours and to trap each molecule that strikes it while it's empty. Desorption follows from that by detailed balance. “At once” marks a constant over kT/h, about 10¹³ s⁻¹, where this theory fails and no spread is given. A reaction's rate is how fast an unreacted site is converted for good, if that were its only reaction. A layer's group that leaves as a molecule counts as lost only once it's in the gas. The rate includes the wait for a molecule, so it can't exceed the collisions, and methods that all reach that limit may still differ on the barrier. Tunnelling, other conformers and a weakly bound molecule's free gliding are left out, so the spread isn't the whole error. These are single steps on an ideal face, and not rates of growth.", "celsius": [150, 250, 350, 450], "gas_pressure_Pa": 10, "log10_collisions_with_a_site_per_second": [4.8, 4.7, 4.7, 4.7], "the_whole_molecule": {"vibrations": "calculated", "entropy_of_adsorption_J_per_mol_K_at_250_C_and_1_bar": -138, "desorption": {"log10_prefactor_per_second_at_250_C": 15.7, "arrhenius_activation_energy_eV_at_250_C": {"r²SCAN+rVV10": 0.34, "optB88-vdW": 0.32, "HSE06-D3(BJ)": 0.31, "ωB97M-V": 0.32}, "log10_rate_constant_per_second": {"r²SCAN+rVV10": [11.7, 12.5, 13.0, "at once"], "rev-vdW-DF2": [12.6, "at once", "at once", "at once"], "optB88-vdW": [11.9, 12.7, "at once", "at once"], "HSE06-D3(BJ)": [12.1, 12.8, "at once", "at once"], "ωB97M-V": [11.9, 12.6, 13.1, "at once"], "spread": [0.9, null, null, null]}}, "log10_share_of_sites_taken_if_it_did_not_react": {"r²SCAN+rVV10": [-6.9, -7.7, -8.3, -8.7], "rev-vdW-DF2": [-7.8, -8.5, -8.9, -9.2], "optB88-vdW": [-7.1, -7.9, -8.4, -8.8], "HSE06-D3(BJ)": [-7.3, -8.0, -8.5, -8.9], "ωB97M-V": [-7.1, -7.9, -8.4, -8.8], "spread": [0.9, 0.8, 0.6, 0.5]}}, "reactions": [{"equation": "CH₃O₃S* + H₂O → MeSO₃H + OH*", "vibrations": "calculated", "over_its_transition_state_from_the_bound_molecule": {"log10_prefactor_per_second_at_250_C": 11.3, "arrhenius_activation_energy_eV_at_250_C": {"r²SCAN+rVV10": 0.85, "rev-vdW-DF2": 0.84, "optB88-vdW": 0.93, "HSE06-D3(BJ)": 0.86, "ωB97M-V": 0.95}, "log10_rate_constant_per_second": {"r²SCAN+rVV10": [1.1, 3.1, 4.4, 5.4], "rev-vdW-DF2": [1.3, 3.2, 4.5, 5.5], "optB88-vdW": [0.3, 2.4, 3.8, 4.9], "HSE06-D3(BJ)": [1.1, 3.0, 4.4, 5.3], "ωB97M-V": [0.0, 2.2, 3.7, 4.7], "spread": [1.3, 1.0, 0.8, 0.8]}}, "log10_reverse_rate_constant_per_second": {"r²SCAN+rVV10": [4.6, 6.0, 6.9, 7.6], "rev-vdW-DF2": [5.0, 6.3, 7.2, 7.9], "optB88-vdW": [4.4, 5.8, 6.8, 7.5], "HSE06-D3(BJ)": [4.4, 5.8, 6.8, 7.5], "ωB97M-V": [4.5, 5.9, 6.8, 7.5], "spread": [0.6, 0.5, 0.4, 0.4]}, "desorption_of_its_by_product": {"log10_prefactor_per_second_at_250_C": 17.3, "arrhenius_activation_energy_eV_at_250_C": {"r²SCAN+rVV10": 0.88, "rev-vdW-DF2": 0.75, "optB88-vdW": 0.97, "HSE06-D3(BJ)": 0.97, "ωB97M-V": 0.95}, "log10_rate_constant_per_second": {"r²SCAN+rVV10": [6.8, 8.8, 10.2, 11.1], "rev-vdW-DF2": [8.3, 10.0, 11.2, 12.0], "optB88-vdW": [5.7, 8.0, 9.5, 10.5], "HSE06-D3(BJ)": [5.7, 7.9, 9.4, 10.5], "ωB97M-V": [6.0, 8.2, 9.6, 10.6], "spread": [2.6, 2.1, 1.8, 1.5]}}, "log10_chance_that_a_colliding_molecule_reacts_before_it_leaves": {"r²SCAN+rVV10": [-10.5, -9.4, -8.6, -7.9], "rev-vdW-DF2": [-11.3, -10.0, -9.1, -8.4], "optB88-vdW": [-11.6, -10.3, -9.3, -8.6], "HSE06-D3(BJ)": [-11.0, -9.7, -8.9, -8.2], "ωB97M-V": [-11.8, -10.4, -9.4, -8.7], "spread": [1.3, 1.0, 0.8, 0.8]}, "log10_rate_per_site_per_second": {"r²SCAN+rVV10": [-5.7, -4.6, -3.9, -3.3], "rev-vdW-DF2": [-6.5, -5.2, -4.4, -3.7], "optB88-vdW": [-6.9, -5.5, -4.6, -3.9], "HSE06-D3(BJ)": [-6.2, -5.0, -4.2, -3.5], "ωB97M-V": [-7.1, -5.7, -4.7, -4.0], "spread": [1.4, 1.1, 0.8, 0.7]}}]}, "notes_on_the_results": {"doubts": ["The layer is crowded, in that its weakest molecule gains 0.3 eV less than a lone one in r²SCAN+rVV10. Any one molecule's loss can relieve that, so a fast loss may only thin the layer."]}, "run_times": ["r²SCAN+rVV10 relaxation, with the learned potential PET-MAD choosing the steps, 6 runs (119 to 128 atoms): 48 to 132 s each on 16 vCPUs (AMD EPYC, Intel Xeon).", "r²SCAN+rVV10 single point, with a search for lower electronic states, 9 runs (119 to 128 atoms): 39 to 99 s each on 16 vCPUs (AMD EPYC, Intel Xeon).", "r²SCAN+rVV10 relaxation of a molecule in the DFT code, with the learned potential PET-MAD choosing the steps, 2 runs (3 to 9 atoms): 14 to 30 s each on 8 vCPUs (AMD EPYC).", "r²SCAN+rVV10 single point of a molecule in the DFT code, with a search for lower electronic states, 2 runs (3 to 9 atoms): 15 to 35 s each on 8 vCPUs (AMD EPYC).", "search for the step's paths with the learned potential PET-MAD and D3(BJ) (128 atoms): 9,928 s on 32 vCPUs (AMD EPYC).", "r²SCAN+rVV10 search for saddles and their ends in the DFT code, with the learned potential PET-MAD choosing the steps (128 atoms): 379 s on 16 vCPUs (AMD EPYC).", "anneals by molecular dynamics, and relaxations with a learned potential, and not DFT (119 atoms): 36 s on one shared H100.", "rev-vdW-DF2 single point of a molecule in the DFT code, with a search for lower electronic states, 2 runs (3 to 9 atoms): 9 to 30 s each on 8 vCPUs (AMD EPYC).", "optB88-vdW single point of a molecule in the DFT code, with a search for lower electronic states, 2 runs (3 to 9 atoms): 16 to 30 s each on 8 vCPUs (AMD EPYC).", "HSE06-D3(BJ) single point of a molecule in the DFT code, with a search for lower electronic states, 2 runs (3 to 9 atoms): 10 to 27 s each on 8 vCPUs (AMD EPYC).", "ωB97M-V single point of a molecule in the DFT code, with a search for lower electronic states, 2 runs (3 to 9 atoms): 44 to 91 s each on 8 vCPUs (AMD EPYC).", "rev-vdW-DF2 single point, with a search for lower electronic states (125 atoms): 53 s on 16 vCPUs (AMD EPYC).", "optB88-vdW single point, with a search for lower electronic states (125 atoms): 36 s on 16 vCPUs (AMD EPYC).", "HSE06-D3(BJ) single point, with a search for lower electronic states (125 atoms): 12 s on one H200.", "ωB97M-V single point, with a search for lower electronic states (125 atoms): 26 s on one H200.", "rev-vdW-DF2 single points on 4 structures in the DFT code, with a search for lower electronic states (128 atoms): 154 s on 16 vCPUs (AMD EPYC).", "optB88-vdW single points on 4 structures in the DFT code, with a search for lower electronic states (128 atoms): 312 s on 16 vCPUs (Intel Xeon).", "HSE06-D3(BJ) single points on 4 structures in the DFT code, with a search for lower electronic states (128 atoms): 636 s on 16 vCPUs (AMD EPYC).", "ωB97M-V single points on 4 structures in the DFT code, with a search for lower electronic states (128 atoms): 2,239 s on 16 vCPUs (AMD EPYC).", "r²SCAN+rVV10 force constants by finite differences in the DFT code, 8 runs (119 to 128 atoms): 169 to 1,120 s each on 16 vCPUs (AMD EPYC, Intel Xeon).", "r²SCAN+rVV10 force constants by finite differences in the DFT code, 2 runs (3 to 9 atoms): 57 to 320 s each on 8 vCPUs (AMD EPYC, Intel Xeon)."]}